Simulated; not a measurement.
{"material": "amorphous Zr₀.₈Al₀.₂O₁.₉ on 4H-SiC", "family": "amorphous insulators on GaN and silicon carbide", "design": {"channel": "4H-SiC", "host": "Zr", "guest": "Al", "share": 0.2, "nitrogen": 0}, "what": "one cell of amorphous Zr₀.₈Al₀.₂O₁.₉", "formula": "Al8Zr32O76", "method": "Quenched from the melt with the learned potential PET-MAD, which also gave the vibrations, and relaxed with its cell in r²SCAN (our DFT code). The gap with vibrations is from one snapshot, so its difference from the gap at rest is noisy. A gap is at Γ. It passes over one filled level for every 20 anions, and up to as many empty ones that are spread over fewer than ten atoms. The optical permittivity is from r²SCAN in VASP.", "check_against_measurements": {"summary": "Barriers for holes were compared with 18 photoemission values from three groups, mostly of simple oxides on GaN. A change of insulator within one group's values was 0.63 eV off, against 1.03 eV for predicting no change, but among the metal oxides alone it was hardly better than predicting no change. Barriers for electrons failed the same check (1.6 eV off, no better than no change), and oxynitrides, the interface's own dipole and the other properties are unchecked.", "properties": {"barrier for holes": {"bar": "missed, with an error in a change of 0.63 eV, where 0.5 was allowed and predicting no change gives 1.03", "least_change_taken_as_resolved": "0.65 eV"}}, "failed": {"barrier for electrons": "an error in a change of 1.63 eV, against a bar of 0.50 and 1.60 for predicting no change"}}, "known_limit": "Against 12 measured cases on GaN and SiC, ten of this method's conduction edges were within about 0.8 eV, as often high as low. MgO's was about 3 eV too low, and that of an oxide of Al and Ti 1.5 eV too high. So a change in the barrier for electrons between insulators was no better than predicting none.", "caveats": ["By our own rule, a cell is partly crystallised if its cations' strongest Bragg peak is over half a perfect crystal's. Glassy ones have 0.15 to 0.4 of it, and some lie between.", "The hybrid's gaps of these glasses can miss those of real films by about 2 eV either way. Silica's is 9.9 eV against a measured 8.9 (Afanas'ev and Stesmans, 2000), and MgO's barriers on GaN are 2.3 eV for holes and 0.1 for electrons, against a measured 1.2 and 2.8 (Supardan and colleagues, 2019)."], "quench_ps": 13.8, "partly_crystallised": false, "density_g_cm3": 4.833, "optical_permittivity_zz": 4.082, "gap_ev": {"r2scan": 4.55, "hse06": 5.676, "dielectric_dependent_pbe0": 6.395, "dielectric_dependent_pbe0_with_vibrations": 5.861}, "cations": {"Al": {"anions_around": 4.875, "median_bond_angstrom": 1.831}, "Zr": {"anions_around": 6.375, "median_bond_angstrom": 2.127}}, "largest_force_left_ev_angstrom": 0.14, "structure_from_learned_potential": {"lattice_angstrom": [[11.515, 0.0, 0.0], [0.0, 11.515, 0.0], [0.0, 0.0, 11.515]], "sites_fractional": [["O", 0.8968, 0.3558, 0.2806], ["O", 0.0392, 0.8083, 0.6836], ["O", 0.7745, 0.1744, 0.801], ["O", 0.2804, 0.7213, 0.4717], ["Zr", 0.2079, 0.8433, 0.6382], ["Zr", 0.274, 0.5897, 0.849], ["Al", 0.9463, 0.54, 0.5278], ["Zr", 0.2021, 0.1011, 0.0964], ["O", 0.8028, 0.4721, 0.4811], ["O", 0.2668, 0.4409, 0.9666], ["O", 0.7684, 0.1603, 0.299], ["Zr", 0.8087, 0.0105, 0.754], ["O", 0.4666, 0.5521, 0.8661], ["O", 0.8636, 0.518, 0.0582], ["Al", 0.3877, 0.1026, 0.3718], ["Zr", 0.0414, 0.8094, 0.8642], ["Al", 0.4905, 0.8121, 0.6725], ["O", 0.4521, 0.6773, 0.6131], ["O", 0.3736, 0.7462, 0.8708], ["Zr", 0.5348, 0.8032, 0.1883], ["O", 0.25, 0.375, 0.3173], ["Zr", 0.9709, 0.8699, 0.1858], ["O", 0.4871, 0.8572, 0.0212], ["Zr", 0.2401, 0.8586, 0.3618], ["O", 0.6866, 0.7859, 0.0554], ["O", 0.344, 0.4819, 0.5135], ["Zr", 0.7934, 0.6772, 0.3749], ["O", 0.543, 0.8642, 0.5371], ["O", 0.8411, 0.9938, 0.1759], ["O", 0.0405, 0.0427, 0.1219], ["O", 0.9561, 0.8188, 0.0198], ["O", 0.1804, 0.0262, 0.6386], ["O", 0.4965, 0.0239, 0.8906], ["Zr", 0.7309, 0.977, 0.3102], ["O", 0.6295, 0.0446, 0.6936], ["O", 0.3155, 0.9835, 0.4566], ["O", 0.8734, 0.6798, 0.5595], ["O", 0.957, 0.5904, 0.3759], ["O", 0.8636, 0.263, 0.0632], ["Zr", 0.0921, 0.1011, 0.7719], ["Zr", 0.3542, 0.9177, 0.8985], ["Zr", 0.9194, 0.1681, 0.1906], ["O", 0.1094, 0.5057, 0.1609], ["Zr", 0.7562, 0.6949, 0.7247], ["O", 0.7975, 0.8576, 0.6608], ["O", 0.4843, 0.3142, 0.9006], ["O", 0.6511, 0.6452, 0.4865], ["O", 0.6003, 0.7786, 0.774], ["Zr", 0.2385, 0.3928, 0.1362], ["O", 0.8225, 0.2459, 0.5308], ["Zr", 0.5072, 0.2565, 0.1185], ["Zr", 0.5823, 0.1707, 0.8159], ["Zr", 0.5837, 0.5057, 0.1911], ["O", 0.1151, 0.2561, 0.1774], ["O", 0.4171, 0.1785, 0.7438], ["O", 0.6186, 0.339, 0.2482], ["O", 0.1297, 0.8399, 0.235], ["O", 0.3762, 0.9142, 0.6979], ["Zr", 0.6081, 0.4475, 0.8466], ["Al", 0.6636, 0.5023, 0.5409], ["O", 0.2341, 0.6672, 0.6888], ["Zr", 0.9513, 0.5153, 0.2173], ["O", 0.9911, 0.2447, 0.7368], ["Zr", 0.8188, 0.3194, 0.709], ["O", 0.421, 0.4122, 0.1776], ["O", 0.8776, 0.8513, 0.3678], ["O", 0.6176, 0.159, 0.0119], ["O", 0.1073, 0.5207, 0.5434], ["Zr", 0.8257, 0.6898, 0.0146], ["O", 0.5947, 0.9732, 0.1921], ["O", 0.3137, 0.2175, 0.459], ["O", 0.9715, 0.9891, 0.8312], ["Zr", 0.7475, 0.3228, 0.3749], ["Zr", 0.9374, 0.8647, 0.5439], ["O", 0.4643, 0.172, 0.2591], ["O", 0.1075, 0.8637, 0.4845], ["Al", 0.7967, 0.3865, 0.0124], ["O", 0.1394, 0.6737, 0.9113], ["O", 0.6565, 0.791, 0.3141], ["O", 0.7452, 0.9505, 0.899], ["O", 0.4908, 0.1004, 0.4963], ["Zr", 0.4185, 0.401, 0.3909], ["Al", 0.2453, 0.5912, 0.5538], ["Zr", 0.3081, 0.2921, 0.859], ["Al", 0.9481, 0.162, 0.5018], ["Zr", 0.4865, 0.71, 0.4513], ["Zr", 0.1036, 0.3687, 0.6511], ["O", 0.3293, 0.2368, 0.0603], ["O", 0.4076, 0.8084, 0.3044], ["O", 0.6837, 0.5324, 0.6887], ["O", 0.1875, 0.1584, 0.9106], ["Zr", 0.5398, 0.7022, 0.9326], ["O", 0.5885, 0.3883, 0.472], ["O", 0.4848, 0.5623, 0.3381], ["Zr", 0.625, 0.9812, 0.0114], ["O", 0.6924, 0.6147, 0.8986], ["O", 0.885, 0.7093, 0.8408], ["O", 0.2796, 0.9601, 0.0458], ["O", 0.2174, 0.2305, 0.6995], ["O", 0.2367, 0.4366, 0.7545], ["Al", 0.5978, 0.0081, 0.55], ["O", 0.9988, 0.1298, 0.3581], ["O", 0.7338, 0.5507, 0.2655], ["O", 0.1882, 0.9054, 0.8242], ["O", 0.9399, 0.0386, 0.5964], ["Zr", 0.3336, 0.1105, 0.6075], ["O", 0.6307, 0.3197, 0.7223], ["O", 0.0719, 0.2627, 0.5108], ["Zr", 0.1595, 0.2262, 0.3547], ["O", 0.5143, 0.6443, 0.1043], ["O", 0.727, 0.0062, 0.4744], ["O", 0.8884, 0.7016, 0.1914], ["O", 0.2506, 0.089, 0.2753], ["O", 0.7894, 0.4014, 0.8623], ["O", 0.9412, 0.4479, 0.6594], ["O", 0.6418, 0.4171, 0.0357]]}, "structure_after_r2scan": {"lattice_angstrom": [[11.102, -0.018, 0.138], [-0.018, 11.553, 0.535], [0.138, 0.535, 11.681]], "sites_fractional": [["O", 0.9108, 0.3492, 0.2902], ["O", 0.02, 0.8494, 0.6929], ["O", 0.7355, 0.1735, 0.7653], ["O", 0.2984, 0.7053, 0.4366], ["Zr", 0.1931, 0.8801, 0.6352], ["Zr", 0.2586, 0.6048, 0.8571], ["Al", 0.9523, 0.5545, 0.5588], ["Zr", 0.2132, 0.0951, 0.0993], ["O", 0.8101, 0.4662, 0.5699], ["O", 0.2288, 0.4489, 0.9739], ["O", 0.7476, 0.1943, 0.291], ["Zr", 0.836, 0.0337, 0.7426], ["O", 0.4562, 0.5471, 0.8923], ["O", 0.8754, 0.5078, 0.0651], ["Al", 0.4082, 0.0391, 0.3392], ["Zr", 0.0262, 0.8288, 0.8713], ["Al", 0.462, 0.7715, 0.6726], ["O", 0.4319, 0.6402, 0.604], ["O", 0.3593, 0.749, 0.8898], ["Zr", 0.5216, 0.8173, 0.1682], ["O", 0.2823, 0.3521, 0.3216], ["Zr", 0.955, 0.8728, 0.1928], ["O", 0.5103, 0.8709, 0.9903], ["Zr", 0.2281, 0.8525, 0.3578], ["O", 0.6644, 0.7182, 0.0785], ["O", 0.314, 0.4541, 0.5323], ["Zr", 0.7865, 0.6662, 0.3686], ["O", 0.5505, 0.8225, 0.5481], ["O", 0.8451, 0.0119, 0.2234], ["O", 0.0448, 0.043, 0.1337], ["O", 0.9369, 0.8256, 0.0294], ["O", 0.2176, 0.063, 0.645], ["O", 0.4791, 0.0676, 0.8571], ["Zr", 0.6778, 0.0377, 0.2958], ["O", 0.5787, 0.0534, 0.6419], ["O", 0.311, 0.9499, 0.4809], ["O", 0.8692, 0.6917, 0.5845], ["O", 0.9358, 0.5643, 0.3997], ["O", 0.8799, 0.2619, 0.0715], ["Zr", 0.1167, 0.1106, 0.7822], ["Zr", 0.3608, 0.925, 0.8882], ["Zr", 0.9345, 0.1744, 0.2096], ["O", 0.1225, 0.512, 0.1898], ["Zr", 0.7439, 0.7138, 0.7341], ["O", 0.7616, 0.8868, 0.6539], ["O", 0.4706, 0.3152, 0.8524], ["O", 0.6501, 0.6186, 0.4853], ["O", 0.5726, 0.7693, 0.7795], ["Zr", 0.2449, 0.3983, 0.1498], ["O", 0.828, 0.2551, 0.5208], ["Zr", 0.5176, 0.2683, 0.1257], ["Zr", 0.555, 0.202, 0.7384], ["Zr", 0.5542, 0.5233, 0.2122], ["O", 0.1306, 0.2467, 0.1932], ["O", 0.4355, 0.2354, 0.6124], ["O", 0.5621, 0.3415, 0.2864], ["O", 0.1192, 0.8289, 0.2342], ["O", 0.3809, 0.9035, 0.696], ["Zr", 0.6086, 0.4529, 0.8517], ["Al", 0.6541, 0.4901, 0.5837], ["O", 0.2438, 0.7116, 0.6864], ["Zr", 0.9535, 0.5116, 0.2328], ["O", 0.9655, 0.1936, 0.7033], ["Zr", 0.8365, 0.3303, 0.6989], ["O", 0.4244, 0.4332, 0.1357], ["O", 0.8909, 0.8129, 0.3628], ["O", 0.6196, 0.1813, 0.0186], ["O", 0.1168, 0.5672, 0.5565], ["Zr", 0.824, 0.6759, 0.0222], ["O", 0.6389, 0.9524, 0.1474], ["O", 0.3605, 0.1708, 0.425], ["O", 0.9727, 0.0102, 0.8492], ["Zr", 0.741, 0.3399, 0.3777], ["Zr", 0.9126, 0.8717, 0.5249], ["O", 0.5033, 0.1155, 0.2305], ["O", 0.0973, 0.8631, 0.483], ["Al", 0.8032, 0.3822, 0.015], ["O", 0.1151, 0.6823, 0.9107], ["O", 0.6181, 0.737, 0.2988], ["O", 0.7409, 0.9556, 0.8798], ["O", 0.5369, 0.0255, 0.4343], ["Zr", 0.4262, 0.3587, 0.4405], ["Al", 0.272, 0.6109, 0.5697], ["Zr", 0.2908, 0.322, 0.8799], ["Al", 0.966, 0.1776, 0.5201], ["Zr", 0.4912, 0.6998, 0.4362], ["Zr", 0.1575, 0.392, 0.6213], ["O", 0.3391, 0.2453, 0.0687], ["O", 0.4165, 0.875, 0.2983], ["O", 0.6496, 0.569, 0.7075], ["O", 0.1856, 0.1651, 0.9302], ["Zr", 0.5316, 0.6919, 0.9479], ["O", 0.599, 0.3883, 0.4891], ["O", 0.4645, 0.5406, 0.3566], ["Zr", 0.6222, 0.0203, 0.9763], ["O", 0.6918, 0.6094, 0.9047], ["O", 0.8729, 0.7295, 0.849], ["O", 0.2999, 0.9641, 0.0426], ["O", 0.2093, 0.2646, 0.7397], ["O", 0.2539, 0.4731, 0.7537], ["Al", 0.6387, 0.9505, 0.5495], ["O", 0.0111, 0.1357, 0.3779], ["O", 0.7308, 0.5101, 0.2876], ["O", 0.1856, 0.9299, 0.8295], ["O", 0.9323, 0.0339, 0.5806], ["Zr", 0.4014, 0.0652, 0.577], ["O", 0.6392, 0.3631, 0.7005], ["O", 0.1062, 0.2682, 0.5102], ["Zr", 0.1847, 0.2019, 0.362], ["O", 0.4555, 0.6632, 0.1224], ["O", 0.7538, 0.9605, 0.4432], ["O", 0.8779, 0.6841, 0.1984], ["O", 0.2558, 0.0498, 0.2788], ["O", 0.7915, 0.39, 0.8626], ["O", 0.9891, 0.4329, 0.6771], ["O", 0.6443, 0.4079, 0.0493]]}, "run_times": ["r²SCAN and HSE06 on the channel's crystal in our DFT code (8 atoms): 8 s on 16 vCPUs (Intel Xeon).", "melt, quench and vibrations of the glass with PET-MAD, 6 runs (116 atoms): 927 to 3,151 s each on 4 vCPUs (AMD EPYC, Intel Xeon).", "r²SCAN relaxation of the glass in our DFT code, 6 runs (116 atoms): 116 to 660 s each on 16 vCPUs (AMD EPYC, Intel Xeon).", "levels of the glass in our DFT code, once with HSE06 and twice with dielectric-dependent PBE0, 6 runs (116 atoms): 345 to 671 s each on 16 vCPUs (AMD EPYC, Intel Xeon).", "melt and quench of the insulator on the channel with PET-MAD, 10 runs (267 atoms): 910 to 1,683 s each on 16 vCPUs (AMD EPYC, Intel Xeon).", "r²SCAN relaxation of the stack in our DFT code, 10 runs (363 atoms): 158 to 674 s each on 16 vCPUs (AMD EPYC, Intel Xeon)."]}